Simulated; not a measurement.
{"formula": "SrMo3O6(PO4)2", "space_group": "P2_1/m", "property": "surface energy and band edges", "of": {"face": "(1 0 -1)", "termination": "O, with MoO3 at 0.11 Å beneath it as cut"}, "method": {"name": "r²SCAN+U (U = 2.7 eV on Mo) on a slab, with HSE06 for the band edges that are marked so", "program": "dft", "known_error": "Magnets with a gap are untested, and on ten faces of other crystals ionisation energies were on average 0.8 eV too low in r²SCAN and 0.4 eV off in HSE06, and up to 1.7 and 1.1 too low. No slab in those tests had a U."}, "notes": ["Those differ slightly, which adds to the error of any difference between the runs, and can by itself fail a check.", "The slab was started in the crystal's magnetic order, and no other was tried at the face.", "The band edges are the crystal's own, and leave out the face's states in the gap.", "The moments are sizes, for each element's outermost atoms, however deep those lie. Each is within a sphere whose radius is about 0.4 of its atom's shortest bond, so a change in that bond at the face changes the value by that alone.", "The cut breaks 5.8 Mo–O (1.95 to 2.37 Å) and 5.8 Sr–O (2.65 Å) bonds per nm², for the two new faces together.", "In the slab's middle, the orbitals that have a U started from the crystal's own filling. Near its faces they went on from a thinner slab's, which had started from that too. The free atoms were slightly shaken. The outer ions' other fillings weren't searched, and one may lie lower.", "The slab is bare and stoichiometric. A learned potential (PET-OMat) chose its cut and starting positions, from which r²SCAN+U relaxed it, with its middle held. A reconstruction may have been missed.", "The remaining notes are on the crystal's structure and ground state.", "The gap in r²SCAN+U may be too narrow, but a U on Mo or W can also open a gap in a crystal that is really a metal.", "r²SCAN+U can choose the wrong magnetic order, or give one to a crystal that really has none.", "A U can give moments to a compound with one d electron that really has none, as it does the metal SrVO₃, and VO₂, whose ions really pair."], "caution": "Some of these results are doubtful; see the notes after them.", "structure": {"cell": {"a": 8.36, "b": 6.441, "c": 10.668, "beta": 112.74}, "sites": [["Sr", "2e", 0.0111, 0.25, 0.2471], ["Mo", "2e", 0.3352, 0.25, 0.8766], ["Mo", "2e", 0.748, 0.25, 0.5126], ["Mo", "2e", 0.7613, 0.25, 0.8337], ["P", "2e", 0.3431, 0.25, 0.5612], ["P", "2e", 0.3785, 0.25, 0.1998], ["O", "2e", 0.2742, 0.25, 0.6739], ["O", "2e", 0.4377, 0.25, 0.0805], ["O", "2e", 0.5349, 0.25, 0.3331], ["O", "2e", 0.5412, 0.25, 0.6149], ["O", "2e", 0.5589, 0.25, 0.8848], ["O", "2e", 0.8717, 0.25, 0.7029], ["O", "2e", 0.8944, 0.25, 0.4392], ["O", "2e", 0.9289, 0.25, 0.9854], ["O", "4f", 0.2154, 0.0269, 0.861], ["O", "4f", 0.2594, 0.0637, 0.1921], ["O", "4f", 0.2648, 0.0633, 0.4664]], "relaxed_in": "r²SCAN+U (U = 2.7 eV on Mo)", "starting_structure": "a measured one from the Crystallography Open Database", "slab": {"atoms": 120, "thickness_A": 23.0, "surface_cell": {"a": 6.44, "b": 10.71, "gamma": 90.0}}}, "values": {"surface_energy_J_per_m2": 0.68, "ionisation_energy_eV": 5.9, "electron_affinity_eV": 3.97, "ionisation_energy_hse06_eV": 6.03, "electron_affinity_hse06_eV": 3.77, "gap_at_face_eV": 0.98, "filled_surface_states_above_valence_top_eV": 0.74, "empty_surface_states_below_conduction_bottom_eV": 0.21, "tensile_surface_stress_averaged_over_directions_N_per_m": 0.8, "outer_atoms_move_out_from_slab_middle_A": {"O": 0.18}, "moment_within_spheres_of_topmost_atoms_μB": {"Mo": 0.43}, "their_moment_within_spheres_in_the_crystal_μB": {"Mo": 0.4}}, "ground_state": {"method": "r²SCAN+U", "program": "dft", "energy_above_hull_meV_per_atom": 1, "magnetic_order": "ferrimagnetic"}, "notes_on_the_results": {"notes": ["In HSE06 the crystal and the slab may have their open shells in different states, so its band edges are less sure.", "The remaining notes are on the crystal's structure and ground state.", "Its opposed Mo moments are equal, as in an antiferromagnet, and it counts as ferrimagnetic only because no symmetry relates their sites.", "A U works against bonds between atoms of Mo or W, and favours moments in their place. In this crystal, atoms of Mo or W have moments, and their polyhedra share edges or faces. Not all such neighbours really bond. But if these do, their moments, their couplings and the gap may be false, and a form with shorter bonds may be more stable. An oxide may also seem much more stable than it is: of 36 with such moments, the U lowered the energy above the hull in 28, and by over 100 meV per atom in 11."]}, "run_times": {"this_property": ["The learned potential PET-OMat, first guess at the structure, which DFT may not use (40 atoms): 12 s on 4 vCPUs (Intel Xeon).", "The learned potential PET-OMat, screening and relaxations of candidate slabs, 4 runs: from 2.3 min (at most 96 atoms, 1 face) to 9.8 min (at most 200 atoms, 5 faces) on 16 vCPUs, summing to 25 min.", "r²SCAN+U relaxation in a fixed cell, 9 runs (spin-polarised): from 85 s (40 atoms, 36 k-points, 7 steps) to 9.6 min (120 atoms, 6 k-points, cell with vacuum, 8 steps) on 16 vCPUs, summing to 42 min.", "r²SCAN+U single point, 13 runs (spin-polarised): from 22 s (40 atoms, 36 k-points) to 6.5 min (120 atoms, 15 k-points, cell with vacuum) on 16 vCPUs, summing to 25 min.", "r²SCAN+U single point with band energies, 4 runs (spin-polarised): from 16 s (40 atoms, 18 k-points, bands at 1 k-point) to 15 min (120 atoms, 15 k-points, bands at 17 k-points, cell with vacuum) on 16 vCPUs (Intel Xeon), summing to 38 min.", "HSE06 single point with band energies (40 atoms, 18 k-points, bands at 1 k-point, spin-polarised): 67 s on 32 vCPUs (AMD EPYC).", "PBEsol+U single point, 2 runs (40 atoms, 9 k-points, spin-polarised): 18 to 19 s each on 4 vCPUs (AMD EPYC).", "PBEsol+U search for the lowest filling of the orbitals (40 atoms, 9 k-points, spin-polarised, light settings): 1.7 min on 4 vCPUs (AMD EPYC).", "HSE06 single point with band energies (40 atoms, 18 k-points, bands at 1 k-point, spin-polarised): 4.4 min on 32 vCPUs (AMD EPYC).", "HSE06 single point, 2 runs (80 atoms, spin-polarised, cell with vacuum): 51 min (6 k-points) and 88 min (4 k-points) on 32 vCPUs.", "HSE06 single point, unfinished (80 atoms, 4 k-points, spin-polarised, cell with vacuum): 15 h on 16 vCPUs (Intel Xeon).", "Together these used 351 vCPU-hours.", "These runs were for 3 cuts of its faces together."]}}